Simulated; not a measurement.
{"formula": "Cs2LiVCl6", "space_group": "P-3m1", "property": "altermagnetism and spin splitting", "method": {"name": "r²SCAN+U+rVV10 (U = 1 eV on V)", "program": "dft", "known_error": "Its classing of a given order agreed with a second analysis for all 137 antiferromagnets in our tests, so it is as sure as the calculated order and structure."}, "notes": ["These values belong to the calculated collinear order, which may well not be the real one, and another order would have others.", "The remaining notes are on the crystal's structure and ground state.", "In our tests on five chlorides and bromides, the gap in r²SCAN with a U was up to 1.5 eV too narrow.", "r²SCAN+U+rVV10 can choose the wrong magnetic order, or give one to a crystal that really has none."], "structure": {"cell": {"a": 7.132, "c": 5.997}, "sites": [["Cs", "2d", "1/3", "2/3", 0.2432], ["Li", "1a", 0, 0, 0], ["V", "1b", 0, 0, 0.5], ["Cl", "6i", 0.157, 0.843, 0.7346]], "relaxed_in": "r²SCAN+U+rVV10 (U = 1 eV on V)", "starting_structure": "a calculated one, made by putting other elements into a structure from the Materials Project or the Crystallography Open Database and relaxing it with the learned potential PET-OMat"}, "values": {"is_altermagnet": false, "largest_spin_moment_within_a_sphere_μB": 1.74}, "ground_state": {"method": "r²SCAN+U+rVV10", "program": "dft", "energy_above_hull_meV_per_atom": 0, "magnetic_order": "antiferromagnetic"}, "notes_on_the_results": {"notes": ["In the calculated order, spins are opposed in all of the V–V pairs at 6.00 Å and in all at 7.12 Å. The real crystal's pattern can be another.", "It isn't an altermagnet, since a translation takes one spin's atoms to the other's, which makes the two spins' bands the same at every k-point. None of the orders that were searched is one."]}}